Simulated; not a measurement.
{"formula": "Sr3AgAu3", "space_group": "C2/m", "property": "orbital make-up of the electronic states", "method": {"name": "r²SCAN, with Löwdin's projections of the states", "program": "our DFT code", "known_error": "In our tests on 61 crystals, our DFT code and VASP agreed within 0.05 eV on a centre and 1 point on a share nine times in ten, but another choice of orbitals often changes a share by 10 to 60% of itself, and typically moves a centre by 0.1 eV, or by 0.3 for an early metal's d and 0.7 for a metal's p."}, "notes": ["Our DFT code projects the states on free atoms' orbitals, made orthogonal by Löwdin's method, and our own script averages over energy, so counts and shares are approximate.", "A shell's centre is the mean energy of the middle 80% of its filled states, over all its element's atoms, and its marks are the means around their 10% and 90% points. Its count includes its share of the bonds, so a formally empty shell has one too.", "Energies are from the Fermi level, and states are counted down to −12 eV. A shell may have gaps between its marks, so its centre is a mean and needn't be a level. Weight in a distant band can pull a mark far out, and the centre too.", "Densities of states are of both spins, and are converged to about 5%, except beside narrow peaks and in dips. Those at the Fermi level are averaged over about 0.1 eV, so beside a steep edge they take in its tail.", "The empty d shell of Sr is projected on for the shares, and not for the counts.", "The d shell of Sr is wide enough to take in part of the neighbours' states, so its weight at the Fermi level can be too high.", "These states are calculated without spin–orbit coupling, which would split Au 5d."], "caution": "Some of these results are doubtful; see the notes after them.", "structure": {"cell": {"a": 11.575, "b": 4.51, "c": 15.784, "beta": 109.2}, "sites": [["Sr", "4i", 0.0366, 0, 0.39], ["Sr", "4i", 0.1039, 0, 0.9223], ["Sr", "4i", 0.2437, 0, 0.233], ["Ag", "4i", 0.2643, 0, 0.6091], ["Au", "4i", 0.3721, 0, 0.4553], ["Au", "4i", 0.3875, 0, 0.9219], ["Au", "4i", 0.4712, 0, 0.7682]], "relaxed_in": "r²SCAN", "starting_structure": "a calculated one from the Alexandria database"}, "values": {"filled_shells": {"Ag 4d": {"electrons_per_atom": 9.9, "centre_eV": -4.97, "lower_mark_eV": -5.8, "upper_mark_eV": -3.6}, "Au 5d": {"electrons_per_atom": 9.9, "centre_eV": -4.63, "lower_mark_eV": -5.6, "upper_mark_eV": -3.6}}, "states_at_the_fermi_level_per_eV_per_atom": 0.5, "mean_states_per_eV_per_atom_in_ranges_from_the_fermi_level": {"−1.5 to 0 eV": 0.31, "−0.3 to 0 eV": 0.39, "0 to 0.3 eV": 0.49, "0 to 1.5 eV": 0.69}, "shares_at_the_fermi_level_percent": {"Sr 4d": 53, "Au 5d": 4, "Ag 4d": 1, "the rest": 43}, "states_at_the_fermi_level_per_eV_per_atom_of_its_element": {"Sr 4d": 0.62, "Ag 4d": 0.031, "Au 5d": 0.047}}, "ground_state": {"method": "r²SCAN", "program": "our DFT code", "energy_above_hull_meV_per_atom": 18, "magnetic_order": "none"}, "notes_on_the_results": {"notes": ["Within 1.5 eV of the Fermi level the density of states, per eV and atom and averaged over about 0.1 eV, is highest (0.87) at +1.25 eV. Within 1.5 eV of the Fermi level it is lowest (0.23) at −1.35 eV.", "The rest of the states lies in shells that aren't named, such as most elements' outer s, or in no orbital, as between the atoms. At the Fermi level it is so large that the named shells are a poor description. Most metals' empty p shells aren't projected on, so their neighbours' counts and shares take in part of that weight."]}, "run_times": {"this_property": ["Our DFT code, r²SCAN single point with density of states, 2 runs (14 atoms, 9×9×9 k-mesh, 16×16×16 k-mesh for the density of states): 5.0 to 5.5 min each on 16 vCPUs (AMD EPYC).", "Of these, the runs added for the analysis of the shells (methods run: r²SCAN) used 79 vCPU-minutes.", "Of these, the runs added for the analysis of the Fermi level (methods run: r²SCAN) used 88 vCPU-minutes.", "A calculation may also rest on runs that weren't added for it."]}}